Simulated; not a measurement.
{"formula": "Cs4RhO5", "space_group": "I4", "property": "electric field gradients and quadrupole couplings", "method": {"name": "r²SCAN", "program": "dft", "known_error": "In our tests on 74 crystals, none a known magnet or with a U, 83 quadrupole couplings lay typically 10% from the measured ones, but small ones can be far off, and in four salts with nearly degenerate d orbitals Fe's Mössbauer splittings were mostly 1.6 to 3 times too large."}, "notes": ["The gradients are for atoms at rest. Vzz is the tensor's principal value of largest size. A coupling is the size of eQVzz/h, for the isotope's tabulated quadrupole moment Q (Stone, IAEA, INDC(NDS)-0833, 2021). A site's number counts its element's sites in the structure's order.", "The gradients are those of the magnetic state, whose order, uneven filling of the orbitals or slight distortion can give a site a gradient or an asymmetry that the structure's symmetry forbids. Where it makes a site's atoms differ, the largest is given. An NQR line leaves out the hyperfine field of that order, which would split it.", "The remaining notes are on the crystal's structure and ground state.", "r²SCAN can choose the wrong magnetic order, or give one to a crystal that really has none."], "caution": "Some of these results are doubtful; see the notes after them.", "values": {"sites": {"Cs": {"Vzz_1e21_V_per_m2": -13.0, "asymmetry": 0.9, "isotope": "133Cs", "quadrupole_coupling_size_MHz": 1.07, "highest_NQR_line_MHz": 0.21}, "Rh": {"Vzz_1e21_V_per_m2": 21.5, "asymmetry": 0.0}, "O1": {"Vzz_1e21_V_per_m2": 17.5, "asymmetry": 0.0, "Vzz_axis": "along c (towards a neighbouring Rh)", "isotope": "17O", "quadrupole_coupling_size_MHz": 10.9, "highest_NQR_line_MHz": 3.26}, "O2": {"Vzz_1e21_V_per_m2": 8.0, "asymmetry": 0.97, "Vzz_axis": "at right angles to c (towards a neighbouring Rh)", "isotope": "17O", "quadrupole_coupling_size_MHz": 4.95, "highest_NQR_line_MHz": 1.32}}}, "structure": {"cell": {"a": 8.834, "c": 5.884}, "sites": [["Cs", "8c", 0.105, 0.2986, 0], ["Rh", "2a", 0, 0, 0.4517], ["O", "2a", 0, 0, 0.1401], ["O", "8c", 0.0686, 0.2027, 0.5027]], "relaxed_in": "r²SCAN", "starting_structure": "a calculated one from the Alexandria database"}, "ground_state": {"method": "r²SCAN", "program": "dft", "energy_above_hull_meV_per_atom": 26, "magnetic_order": "antiferromagnetic"}, "notes_on_the_results": {"notes": ["By Löwdin's projections, O1's p orbital along the axis of Vzz holds 1.30 electrons, and the two across it 1.71 each on average; O2's p orbital along the axis of Vzz holds 1.49 electrons, and the two across it 1.67 each on average. These counts move charge from anions to cations, so they compare only between sites with like neighbours, and to about 0.03 electron. In our tests such counts followed large changes of a gradient, but not always those of about 10%.", "Where the asymmetry is near 1, Vzz's sign and axis say little.", "The remaining notes are on the crystal's structure and ground state.", "Without a U, the gap in r²SCAN of a compound with moments on an open d shell can be several times too narrow.", "The ground state leaves out spin–orbit coupling, which is strong on Rh, and can change or remove the moments, and with them the order and any gap."]}, "run_times": {"this_property": ["r²SCAN single point with electric field gradients (20 atoms, 90 k-points, spin-polarised): 33 s on 16 vCPUs (Intel Xeon).", "r²SCAN single point (20 atoms, 90 k-points, spin-polarised): 24 s on 16 vCPUs (AMD EPYC).", "Together these used 15 vCPU-minutes."]}}